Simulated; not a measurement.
{"formula": "KYGeS4", "space_group": "P2_1", "property": "orbital make-up of the electronic states", "method": {"name": "r²SCAN+rVV10, with Löwdin's projections of the states", "program": "our DFT code", "known_error": "In our tests on 61 crystals, our DFT code and VASP agreed within 0.05 eV on a centre and 1 point on a share nine times in ten, but another choice of orbitals often changes a share by 10 to 60% of itself, and typically moves a centre by 0.1 eV, or by 0.3 for an early metal's d and 0.7 for a metal's p."}, "notes": ["Our DFT code projects the states on free atoms' orbitals, made orthogonal by Löwdin's method, and our own script averages over energy, so counts and shares are approximate.", "A shell's centre is the mean energy of the middle 80% of its filled states, over all its element's atoms, and its marks are the means around their 10% and 90% points. Its count includes its share of the bonds, so a formally empty shell has one too.", "Energies are from the valence-band top, and states are counted down to −17 eV. A shell may have gaps between its marks, so its centre is a mean and needn't be a level. Weight in a distant band can pull a mark far out, and the centre too.", "The shares of the highest filled and the lowest empty state are means over any states that are degenerate with them. Those within 0.3 eV can differ, since a flatter band nearby can outweigh that state.", "The rest of the states lies in shells that aren't named, such as most elements' outer s, or in no orbital, as between the atoms. Most metals' empty p shells aren't projected on, so their neighbours' counts and shares take in part of that weight.", "The d shell of Y is wide enough to take in part of the neighbours' states, so its weight in the filled states can be too high.", "The remaining notes are on the crystal's structure and ground state.", "The gap in r²SCAN+rVV10 is typically 20 to 30% too narrow, by our tests."], "values": {"filled_shells": {"K 3p": {"electrons_per_atom": 6.0, "centre_eV": -12.79, "lower_mark_eV": -12.9, "upper_mark_eV": -12.5}, "Y 4d": {"electrons_per_atom": 1.7, "centre_eV": null, "lower_mark_eV": null, "upper_mark_eV": -0.8}, "Ge 4s": {"electrons_per_atom": 1.1, "centre_eV": -9.81, "lower_mark_eV": -13.8, "upper_mark_eV": -6.4}, "Ge 4p": {"electrons_per_atom": 2.2, "centre_eV": null, "lower_mark_eV": null, "upper_mark_eV": -2.6}, "S 3p": {"electrons_per_atom": 4.7, "centre_eV": -1.81, "lower_mark_eV": -4.3, "upper_mark_eV": -0.5}}, "shares_within_0.3_eV_of_the_valence_band_top_percent": {"S 3p": 94, "Y 4d": 3, "the rest": 2}, "shares_within_0.3_eV_of_the_conduction_band_bottom_percent": {"Y 4d": 44, "Ge 4s": 23, "S 3p": 22, "Ge 4p": 1, "the rest": 9}, "shares_of_the_highest_filled_state_percent": {"S 3p": 94, "Y 4d": 4, "the rest": 2}, "shares_of_the_lowest_empty_state_percent": {"Y 4d": 45, "S 3p": 24, "Ge 4s": 20, "Ge 4p": 2, "the rest": 10}}, "structure": {"cell": {"a": 6.462, "b": 6.639, "c": 8.515, "beta": 107.81}, "sites": [["K", "2a", 0.2393, 0, 0.4375], ["Y", "2a", 0.2698, 0.0158, 0.9476], ["Ge", "2a", 0.2782, 0.4812, 0.1777], ["S", "2a", 0.0667, 0.4173, 0.9247], ["S", "2a", 0.0764, 0.4787, 0.3411], ["S", "2a", 0.4717, 0.7417, 0.7773], ["S", "2a", 0.4859, 0.752, 0.2057]], "relaxed_in": "r²SCAN+rVV10", "starting_structure": "a calculated one from the Materials Project"}, "ground_state": {"method": "r²SCAN+rVV10", "program": "our DFT code", "energy_above_hull_meV_per_atom": 0, "magnetic_order": "none"}, "notes_on_the_results": {"notes": ["Part of Y 4d lies far down, among the s bands, which pull its lower mark down to −11.8 eV, and can pull its centre too, which comes out at −3.18 eV, so neither is given as a value.", "Part of Ge 4p lies far down, among the s bands, which pull its lower mark down to −12.0 eV, and can pull its centre too, which comes out at −6.14 eV, so neither is given as a value.", "The highest energy at which K 3p holds most of the states is −12.68 eV, and the next band begins 0.50 eV above that."]}, "run_times": {"this_property": ["Our DFT code, r²SCAN+rVV10 single point with density of states (14 atoms, 48 k-points, 567-point k-mesh for the density of states): 57 s on 16 vCPUs (AMD EPYC)."]}}